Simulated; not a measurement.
{"formula": "Ca3PtO6", "space_group": "R-3", "property": "Bader charges", "method": {"name": "r²SCAN, with Bader's analysis of the density", "program": "our DFT code", "known_error": "In our tests on over 100 crystals, our DFT code's and VASP's mean charges of an element differed by 0.01 e in the median, and by about 0.3 e at most, in perchlorates, where our DFT code's match a calculation with all the electrons."}, "notes": ["Sites are numbered by element in the order of the structure's list, and are given only where an element's atoms differ by 0.05 e or more.", "A Bader charge is not an oxidation state: in a salt it's usually smaller, and in an alloy it also counts how the atoms share the space.", "Our own script averages the atoms' charges, and gives any maximum of the density on a bond between two like atoms of a non-metal or metalloid to those atoms.", "Electrons between the atoms, as in an electride, count as an atom's unless the density has a maximum there.", "The values leave out spin–orbit coupling.", "The remaining notes are on the crystal's structure and ground state.", "Without a U, r²SCAN can turn an insulating oxide or halide with moments into a metal.", "The magnetic orders were compared without spin–orbit coupling, which is strong on Pt, and can change which is lowest.", "r²SCAN can give a metal moments that are too large, or that the real one lacks, and can choose the wrong order."], "caution": "The crystal's structure or ground state is in some doubt; see the notes after the results.", "structure": {"cell": {"a": 9.389, "c": 10.899}, "sites": [["Ca", "18f", 0.0419, 0.2692, 0.2023], ["Pt", "3a", 0, 0, 0], ["Pt", "3b", 0, 0, 0.5], ["O", "18f", 0.0268, 0.1872, 0.4028], ["O", "18f", 0.0273, 0.1806, 0.8945]], "relaxed_in": "r²SCAN", "starting_structure": "a calculated one from the Open Quantum Materials Database"}, "values": {"mean_charges_e": {"Ca": 1.59, "Pt": 1.98, "O": -1.13}, "charges_of_unlike_sites_e": {"Pt1": 1.95, "Pt2": 2.01}, "mean_basin_volumes_Å3": {"Ca": 12.0, "Pt": 11.3, "O": 15.2}}, "ground_state": {"method": "r²SCAN", "program": "our DFT code", "energy_above_hull_meV_per_atom": 63, "magnetic_order": "ferromagnetic"}, "notes_on_the_results": {"notes": ["The remaining notes are on the crystal's structure and ground state.", "Spin–orbit coupling takes the ground state's density of states at the Fermi level from 0.56 to 0.30 per eV per atom. So large a change may come from a sharp peak, and is then unreliable.", "By the formula's charges, its Pt has four 5d electrons, and in an octahedron spin–orbit coupling usually leaves such an ion with no moment (J = 0). So the real crystal may well have no moments on Pt, and no order of them. In our tests K₂OsBr₆ and Ba₂YIrO₆ kept their moments even with the coupling, though both are really non-magnetic (Warzanowski et al., doi:10.1103/PhysRevB.108.125120, 2023; and Hammerath et al., arXiv:1707.06027, 2017).", "Spin–orbit coupling takes the ground state's largest spin moment from 0.63 to 0.43 μB."]}, "run_times": {"this_property": ["Our DFT code, r²SCAN single point with Bader charges (20 atoms, 8×8×8 k-mesh, spin-polarised): 60 s on 16 vCPUs (AMD EPYC)."]}}